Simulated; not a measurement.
{"property": "capture of carriers at a defect's level", "host": "monoclinic ZrO₂", "formula": "ZrO2", "space_group": "P2_1/c", "defect": "Cu on a site of Zr", "symbol": "Cu_Zr", "level": "(0/-1)", "series": ["Capture at the levels of Cu_Zr in monoclinic ZrO₂", "Capture at the (0/-1) level of Cu_Zr in monoclinic ZrO₂, alone and with a neighbouring defect", "Capture at the (0/-1) level of defects on a site of Zr in monoclinic ZrO₂", "Capture at the (0/-1) level of Cu on a cation's site, in several hosts"], "method": "Every value is calculated by DFT, and not measured, in our plane-wave PAW DFT code. Each is under its method's name: the screened hybrid HSE06; DD-r²SCAN, which is r²SCAN with a share of 1/ε∞ = 0.206 of unscreened exact exchange; the middle-range hybrid HISS; or plain r²SCAN, whose gap is too narrow. The cell has 144 sites, on r²SCAN's lattice, with one mean-value k-point and smooth cutoffs centred on 510 eV (HSE06 and HISS) and 540 eV (DD-r²SCAN and r²SCAN). Each charge's start came from a search of many sites, shapes and spins in r²SCAN and HSE06. HSE06 relaxed those starts. To find two states that a downhill path joins, one charge's structure is then given the other charge and relaxed. Each method relaxed both states at those spins, and followed each along the line through the minima, with closed shells kept unpolarised. Lower electronic states were searched for at both minima's structures, and not at the other points. The points take a looser SCF tolerance than the default, which moved a test's energy by under 0.2 meV. Where the carrier leaves its orbital on the defect, the difference of the two curves is extended as a straight line. Levels have Kumagai and Oba's correction (Phys. Rev. B 89, 195205), and count from that method's own band edges. The ions beyond the cell are added, as a second vibration that a point charge displaces, to the relaxation energies, Huang–Rhys factors, light, barriers and cross-sections. Cross-sections follow Alkauskas, Yan and Van de Walle (Phys. Rev. B 90, 075202), on each method's anharmonic curves. All take HSE06's electron–phonon coupling with the bands within 26 meV of the edge, uncorrected for the cell's charge, and a point charge's Sommerfeld factor at HSE06's harmonic mean mass. That analysis is by our own code. There is no spin–orbit coupling, dispersion term, vibrational entropy or narrowing of the gap by vibrations.", "lab_check": {"result": "This kind missed most of the marks that were set before it was compared with measurements. Only its levels passed. The figures are HSE06's, mostly for Si, Ge and GaN, and no gate oxide or silicon nitride was checked.", "levels": "Passed in HSE06 and DD-r²SCAN, and missed in the other two. 55 of 57 were found, and missed by 0.13 eV on average (10% of the gap), and by up to 0.67. DD-r²SCAN's missed by 0.13, HISS's by 0.18 and r²SCAN's by 0.28. Differences within a host missed by 0.14 eV, which is 90% of their mean size, though those over 0.2 eV had the right sign in 93% of pairs. The only three in oxides (Ga₂O₃ and ZnO) were all about 0.4 eV too shallow (34 to 71% of their depth). HSE06's gaps of GaN and AlN are 8% too narrow, and the other hybrids' 5 to 16% too wide. Oxides' gaps may be further off.", "relaxation_energies": "Missed. 20 were too large by 0.17 eV on average (53% of the measured mean), as an offset and not a factor, and the other hybrids' were larger still. In GaN about 0.07 eV of that comes from how the measured ones are defined. Changes within a host were good to 28%, and those over 0.1 eV had the right sign in 96% of pairs. Ten phonon energies were 37% too low, largely as they leave out the ions beyond the cell.", "light": "Missed. All 16 energies were too low, by 0.45 eV on average (17%; DD-r²SCAN's missed by 12% and HISS's by 11%) and by up to 1.3 in ZnO, though changes over 0.2 eV within a host all had the right sign. Ten widths in GaN were within 11% on average, but their order was unreliable.", "cross_sections": "Missed badly. 30 of 44 got a value. The 16 that release under three times their relaxation energy were off by a median factor of 10, and by up to 10⁵. The other 14 were off by a median factor of about 6,000, and by up to 10¹⁰ or more, nearly all too low, as were all 7 at attractive centres.", "barriers": "Missed. The cross-sections' own had a value for only 11, which missed by 0.02 eV on average, or as much as their size. Of the 16 classical barriers on the curves, 8 were under 0.1 eV, and the rest were 0.12 to 2.3 eV. So a high barrier or a small cross-section here doesn't show that the real capture is slow."}, "known_error": "A random sample, of 69 levels of 25 defects, was repeated in HSE06 in a cell about twice as large, at one k-point. In gaps over 2 eV the levels moved by 0.3% of the gap on average, the relaxation energies by 1.5% of their mean and the barriers by 5% of theirs. In narrower gaps those were 1.3%, 7% and 27%, the last mostly in a few cases. Cross-sections typically moved under twofold, but at worst by over 10⁵ (in Ge). By the later, fuller set of those repeats, about one in nine distances between the minima, and one in seven Huang–Rhys factors, moved by 10% or more. Searching 26 crossings in all coordinates changed their barriers by about 20% of their mean, and lowered 5 by over 0.1 eV. In a small cell, VASP's HSE06 repeated 172 sums of the two relaxation energies to 0.3% of their mean in the wider gaps, and to 0.5% in the narrower. In one more it ended in another electronic state, and was 55% higher. A barrier that rests on an extended curve is rough. Searching 47 defects again, with three times the random moves, found a state that was over 0.1 eV lower at 5 of their 154 stable charges (3%), all in oxides.", "definitions": "Q is the mass-weighted distance along the straight line from the higher charge's minimum (x = 0) to the lower's (x = 1). A charge's relaxation energy is its energy at the other's structure above its own minimum. Its phonon energy is from the cell's curvature along Q about that minimum, and its Huang–Rhys factor counts the phonons in its relaxation. A barrier on the curves is the least classical energy at which the two states meet, with the carrier at its band's edge. Tunnelling or a crossing off the line can make a real activation energy far lower, and a repulsive centre's field adds to it. Marcus's is (released − λ)²/4λ, for the mean relaxation energy λ, where the two are within twofold. A capture is inverted if it releases more than the final charge's relaxation energy. Light's energies are vertical ones, between the level and that band's edge. They're given where they lie in the gap and both charges keep the carrier on the defect, and don't show that it glows. A width is at half height, for a Gaussian. It takes one vibration along the line for all those in the cell, and so is narrower than they would give wherever soft and stiff ones both take part. A cross-section is for direct capture by many phonons alone, into one final structure, and is the coefficient over √(3kT/m), with the density-of-states mass. It leaves out capture through excited or hydrogen-like states, other vibrations, Auger capture and light, so a real one can be far larger. The carrier is taken to be in its band, though many oxides trap holes by themselves. A host's atom between the sites, with an empty site beside it, has sometimes just swung aside by about 1 Å, with its bonds whole. A small v is a vacancy.", "notes_with_values_in_HSE06_unless_they_name_another_method": ["In this host HSE06 traps a hole with no defect, about 0.18 eV from its band's edge. So a defect binds one only by as much as its level is deeper than that.", "Some of these results are doubtful; see the notes after them."], "band_gap_eV": {"HSE06": 5.29, "DD-r²SCAN": 6.01, "HISS": 6.14, "r²SCAN": 4.15}, "level_above_valence_band_eV": {"HSE06": 1.08, "DD-r²SCAN": 1.49, "HISS": 1.64, "r²SCAN": 0.4}, "distance_between_the_minima_u½Å": {"HSE06": 2.8, "DD-r²SCAN": 2.8, "HISS": 2.87, "r²SCAN": 2.54}, "longest_move_of_an_atom_Å": {"HSE06": 0.22, "DD-r²SCAN": 0.18, "HISS": 0.19, "r²SCAN": 0.24}, "part_of_each_relaxation_energy_from_ions_beyond_the_cell_eV": 0.27, "states": [{"charge": 0, "net_spin_μB": 1, "structure_in_HSE06": "One Cu lies 0.80 Å from a 7-fold site of Zr, with 4 O at 1.80 to 1.88 Å.", "relaxation_is_a_rough_one_from_an_extended_curve_in": "HSE06 and r²SCAN", "relaxation_energy_eV": {"HSE06": 1.24, "DD-r²SCAN": 1.3, "HISS": 1.48, "r²SCAN": 0.93}, "phonon_energy_meV": {"HSE06": 34, "DD-r²SCAN": 35, "HISS": 36, "r²SCAN": 32}, "Huang_Rhys_factor": {"HSE06": 32.0, "DD-r²SCAN": 33.0, "HISS": 37.0, "r²SCAN": 24.0}}, {"charge": -1, "net_spin_μB": 0, "structure_in_HSE06": "One Cu lies 0.81 Å from a 7-fold site of Zr, with 4 O at 1.81 to 1.89 Å.", "relaxation_energy_eV": {"HSE06": 1.5, "DD-r²SCAN": 1.52, "HISS": 1.59, "r²SCAN": 1.26}, "phonon_energy_meV": {"HSE06": 36, "DD-r²SCAN": 38, "HISS": 38, "r²SCAN": 36}, "Huang_Rhys_factor": {"HSE06": 37.0, "DD-r²SCAN": 36.0, "HISS": 38.0, "r²SCAN": 31.0}}], "electron_capture": {"reaction": "Cu_Zr(0) + e⁻ → Cu_Zr(-1)", "centre": "neutral", "energy_released_eV": {"HSE06": 4.21, "DD-r²SCAN": 4.52, "HISS": 4.5, "r²SCAN": 3.76}, "barrier_rests_on_an_extended_curve_in": "HSE06 and DD-r²SCAN", "Marcus's_barrier_eV": {"HSE06": 1.48, "DD-r²SCAN": 1.72, "HISS": 1.43, "r²SCAN": 1.61}, "emitted_light_eV": {"HSE06": 2.71, "DD-r²SCAN": 3.0, "HISS": 2.91, "r²SCAN": 2.49}, "its_width_at_0_K_eV": {"HSE06": 0.62, "DD-r²SCAN": 0.62, "HISS": 0.62, "r²SCAN": 0.57}, "absorbed_light_that_frees_the_carrier_eV": {"DD-r²SCAN": 5.81, "HISS": 5.98}, "doubts_on_the_cross_section": "The coupling along the line is very weak, as it is where symmetry forbids it, so other vibrations, or a band just past the edge, may carry the capture.", "direct_multiphonon_cross_section_at_300_K_cm²": {"HSE06": "under 1e-24", "DD-r²SCAN": "under 1e-24", "HISS": "under 1e-24", "r²SCAN": "under 1e-24"}, "in_HSE06": {"coupling_eV_per_u½Å": 0.0035, "coupling_taken_at": "Cu_Zr(0)", "Sommerfeld_factor_at_300_K": 1.0}}, "hole_capture": {"reaction": "Cu_Zr(-1) + h⁺ → Cu_Zr(0)", "centre": "attractive", "energy_released_eV": {"HSE06": 1.08, "DD-r²SCAN": 1.49, "HISS": 1.64, "r²SCAN": 0.4}, "barrier_rests_on_an_extended_curve_in": "HSE06, DD-r²SCAN, HISS and r²SCAN", "barrier_on_the_curves_eV": {"HSE06": 0.01, "DD-r²SCAN": 0.01, "HISS": 0.0, "r²SCAN": 0.08}, "Marcus's_barrier_eV": {"HSE06": 0.02, "DD-r²SCAN": 0.0, "HISS": 0.0, "r²SCAN": 0.11}, "emitted_light_eV": {"DD-r²SCAN": 0.2, "HISS": 0.15}, "absorbed_light_that_frees_the_carrier_eV": {"HSE06": 2.58, "DD-r²SCAN": 3.01, "HISS": 3.23, "r²SCAN": 1.66}, "doubts_on_the_cross_section": "A value over 1.3e-14 cm² passes what s-wave scattering allows at 300 K, so it only shows that the capture is very fast.", "direct_multiphonon_cross_section_at_300_K_cm²": {"HSE06": 3.1e-14, "DD-r²SCAN": 3.4e-14, "HISS": 3.6e-14, "r²SCAN": 1.7e-15}, "its_range_among_the_hybrids_in_decades": 0.1, "in_HSE06": {"coupling_eV_per_u½Å": 0.01, "coupling_taken_at": "Cu_Zr(0)", "Sommerfeld_factor_at_300_K": 13.0, "coefficient_at_300_K_cm³_per_s": 2e-07, "cross_section_cm²": {"150 K": 7e-14, "450 K": 1.9e-14}, "its_activation_energy_near_300_K_eV": -0.03}}, "agreement_between_methods": {"the_level_lies": {"in the gap's lower half": "HSE06, DD-r²SCAN, HISS and r²SCAN"}, "the_lower_barrier_on_the_curves_is": {"the hole's": "HSE06, DD-r²SCAN, HISS and r²SCAN"}, "the_electron's_capture_is": {"inverted": "HSE06, DD-r²SCAN, HISS and r²SCAN"}, "the_hole's_capture_is": {"not inverted": "HSE06 and r²SCAN", "inverted": "DD-r²SCAN and HISS"}, "range_of_λ_among_the_hybrids_as_percent_of_its_mean": 12}, "atoms_in_HSE06": {"orbital_that_takes_the_carrier": "By Löwdin's projections at x = 0.5 and one k-point, which can make like atoms differ, it has 63% on O6 (mostly p) and 14% on O9 (mostly p), and 5% on the half of the atoms that is furthest from the defect.", "bonds_and_near_distances_that_change_most_Å_from_0_to_-1": ["O6–O9 2.37 → 2.71", "Zr1–O6 2.108 → 1.933", "O10–Zr1 2.243 → 2.400", "Zr2–O11 2.174 → 2.316", "Zr2–O6 2.079 → 1.954", "O7–Zr1 2.110 → 2.228", "O8–Zr2 2.128 → 2.180"], "columns": "atom | place at x = 0, in Å from the defect's middle | move to x = 1, in Å | moments at x = 0 and 1, in μB | Bader charges likewise", "nearest_atoms": ["Cu1 | 0.00 0.00 0.00 | 0.01 0.00 -0.01 | 0.00 0.00 | 1.39 1.39", "O1 | 0.86 -1.58 0.06 | 0.02 0.00 -0.06 | 0.01 0.00 | -1.18 -1.18", "O2 | 1.34 0.89 0.93 | 0.03 0.01 -0.08 | 0.03 0.00 | -1.19 -1.19", "O3 | -0.95 1.45 -0.66 | 0.00 0.00 0.00 | 0.00 0.00 | -1.25 -1.26", "O4 | -1.31 -1.00 -0.91 | -0.01 -0.01 0.00 | 0.00 0.00 | -1.24 -1.24", "O5 | -2.00 -1.32 1.86 | -0.09 0.01 -0.01 | 0.03 0.00 | -1.34 -1.35", "O6 | 0.35 -0.69 2.97 | 0.07 -0.10 -0.19 | 0.74 0.00 | -0.84 -1.27", "Zr1 | 2.16 0.39 2.92 | -0.14 -0.09 -0.04 | 0.01 0.00 | 2.73 2.72", "Zr2 | -0.88 -2.32 3.37 | 0.10 0.10 -0.03 | 0.00 0.00 | 2.73 2.71", "O7 | 3.65 1.50 1.92 | -0.01 -0.01 -0.01 | 0.00 0.00 | -1.39 -1.40", "O9 | 0.04 -1.52 5.18 | -0.07 -0.10 0.15 | 0.16 0.00 | -1.26 -1.34", "O10 | 3.29 1.43 4.56 | -0.01 0.00 0.02 | 0.00 0.00 | -1.39 -1.39", "O11 | -1.88 -3.81 4.60 | 0.00 -0.02 0.00 | 0.00 0.00 | -1.39 -1.39"]}, "curves_in_HSE06": {"columns": "x | Q in u½Å | the cell's energy in eV above its own minimum, of Cu_Zr(0) | of Cu_Zr(-1). Brackets mark a point that the curve leaves out, as one charge's electrons are changing their state there or before it, and a dash one that wasn't obtained.", "points": ["-1.47 | -4.11 | 2.613 | –", "-1.09 | -3.06 | 1.410 | (4.623)", "-0.73 | -2.03 | 0.609 | 3.357", "-0.36 | -1.02 | 0.149 | 2.222", "0.00 | 0.00 | 0.000 | 1.230", "0.25 | 0.70 | 0.067 | 0.695", "0.50 | 1.40 | 0.259 | 0.310", "0.75 | 2.10 | 0.556 | 0.078", "1.00 | 2.80 | (0.888) | 0.000", "1.34 | 3.74 | (1.081) | 0.141", "1.69 | 4.74 | – | 0.600", "2.06 | 5.76 | – | 1.399", "2.44 | 6.83 | – | 2.596"]}, "host_crystal": {"primitive_cell_Å": ["5.1534 0.0000 -0.0098", "0.0000 5.2249 0.0000", "-0.8617 0.0000 5.2606"], "supercell_matrix": [[-1, -2, -1], [1, -2, 1], [-2, 1, 1]], "nearest_image_Å": 12.5, "means_over_directions_in_r²SCAN": {"optical_permittivity": 4.86, "static_permittivity": 20.1, "mean_longitudinal_optical_phonon_meV": 87}, "masses_of_one_band_and_valley_in_HSE06": {"electron": {"density_of_states": 3.1, "harmonic_mean": 1.4}, "hole": {"density_of_states": 3.3, "harmonic_mean": 2.6}}}, "notes_on_the_results": {"notes_with_values_in_HSE06_unless_they_name_another_method": ["In the search for starts Cu_Zr(-1) had another spin within 0.1 eV, so its spin is undecided.", "At the other charge's structure Cu_Zr(-1) has a lower electronic state than the one whose values are given: by 0.19 eV in HSE06 (net spin 2 μB), 0.33 eV in DD-r²SCAN (net spin 2 μB) and 0.42 eV in HISS (net spin 2 μB)."]}, "run_times": ["HSE06 relaxation and search for lower electronic states in our DFT code, 3 runs (144 atoms): 28 to 42 s each on one H100.", "HSE06 in our DFT code: both charges' relaxations, the points of both curves, and the searches for lower electronic states (144 atoms): 215 s on one H100.", "HSE06 relaxation of the perfect supercell, and band edges in the primitive cell, in our DFT code (144 atoms): 16 s on one H200.", "HSE06 electron–phonon couplings with the band edges in our DFT code (144 atoms): 133 s on one H100.", "DD-r²SCAN in our DFT code: both charges' relaxations, the points of both curves, and the searches for lower electronic states (144 atoms): 305 s on one H100.", "DD-r²SCAN relaxation of the perfect supercell, and band edges in the primitive cell, in our DFT code (144 atoms): 24 s on one H200.", "HISS in our DFT code: both charges' relaxations, the points of both curves, and the searches for lower electronic states (144 atoms): 405 s on one H100.", "HISS relaxation of the perfect supercell, and band edges in the primitive cell, in our DFT code (144 atoms): 33 s on one H200.", "r²SCAN in our DFT code: both charges' relaxations, the points of both curves, and the searches for lower electronic states (144 atoms): 1,043 s on 32 vCPUs (AMD EPYC 9755).", "r²SCAN relaxation of the perfect supercell, and band edges in the primitive cell, in our DFT code (144 atoms): 12 s on 32 vCPUs (AMD EPYC)."]}